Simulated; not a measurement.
{"formula": "MgAl2SiN4", "space_group": "I-42m", "property": "point defect", "of": {"defect": "P on Si's site"}, "method": {"name": "HSE06 supercell at one k-point, with the atoms held where r²SCAN left them after a search in PBEsol, and corrected for its size", "program": "VASP 6.6.1, with our DFT code for the band gap and the permittivities, and pydefect 0.10.1 for the correction"}, "notes": ["Charges from +1 to −1 were calculated, in a supercell of 80 atoms whose images lie 9.5 Å apart. There, at one mean-value k-point, away from Γ, VASP relaxed ten defect structures with PBEsol, and then, with r²SCAN, the best at each charge that the defect held. A relaxation stops, often at its first step in the second functional, once it is predicted to gain under 4 meV more in the first or 8 meV in the second, and that gain is counted. One that runs out of steps may have up to 50 meV left. The size correction (after Kumagai and Oba) uses a static permittivity of 7.8 to 8.6 by axis.", "Only the nearest neighbours are listed, so longer bonds may be left out.", "The remaining notes are on the crystal's structure and ground state.", "The gap in r²SCAN is typically 20 to 30% too narrow, by our tests."], "caution": "Some of these results are doubtful; see the notes after them.", "structure": {"cell": {"a": 4.466, "c": 8.417}, "sites": [["Mg", "2a", 0, 0, 0], ["Al", "4d", 0, 0.5, 0.25], ["Si", "2b", 0, 0, 0.5], ["N", "8i", 0.2211, 0.2211, 0.3737]], "relaxed_in": "r²SCAN", "starting_structure": "a calculated one from the Alexandria database"}, "values": {"host_band_gap_eV": 4.48, "stable_charges": [1, 0], "transition_levels": [{"charges": "+1/0", "above_valence_band_eV": 4.4, "below_conduction_band_eV": 0.08, "kind": "shallow donor"}]}, "ground_state": {"method": "r²SCAN", "program": "our DFT code", "energy_above_hull_meV_per_atom": 43, "magnetic_order": "none"}, "notes_on_the_results": {"notes": ["VASP then ran HSE06 on two of the defect's structures and on the perfect cell, with the atoms held. Those are the states that were stable in r²SCAN or might become so, and the hybrid hasn't tested any other charge. The valence-band top is the perfect cell's highest level, moved by r²SCAN's step from its k-point to the true top, and the gap of 4.5 eV is HSE06's by our DFT code.", "As the Fermi level rises through the gap, the defect's charge goes from +1 to 0. (+1/0) is shallow: no deeper state of its electron was found, and a hydrogen-like model with a calculated band mass of 0.4 free-electron masses binds it by roughly 0.083 eV. No negative state was found to be stable in the gap.", "Counting from the valence-band top, the study from r²SCAN's energies, in the same gap, has (+1/0) shallow, about 0.083 eV from the conduction-band bottom by a hydrogen-like model.", "At a charge of +1, it has 4 N at 1.67 Å, where Si had 4 N at 1.75 Å.", "In HSE06 some of the charge is in a band at a charge of 0, so that state is left out.", "These further numbers aren't settled. A state at a charge of 0 isn't counted, since some of the charge is in a band. If it is counted, then by HSE06's own states, at +1 and 0, (+1/0) lies 0.17 eV inside the conduction band. The energy of so spread an electron depends on the cell. At its one k-point, the perfect crystal's lowest empty level lies 0.63 eV above the conduction-band bottom, and the electron gains up to 0.16 eV by exchange with itself.", "A shallow level's depth isn't the hybrid's own, since the model takes its mass and permittivity from the study in r²SCAN. HSE06 often makes so wide a gap too narrow, by a few tenths of an eV or, in the widest, by over 2 eV, so levels may lie further from one edge or both than is given, and one just inside the true gap may be missed."], "on_the_method": {"known_error": "Twenty donors' levels were 0.13 eV from measured ones on average, but the eight deeper than 0.1 eV were 0.3 off and the worst 1.2."}}, "run_times": {"this_property": ["Our DFT code, r²SCAN single point (8 atoms, 5×5×5 k-mesh): 6 s on 4 vCPUs (AMD EPYC).", "Our DFT code, HSE06 single point with band energies (8 atoms, 75 k-points, bands at 4 k-points): 20 s on 16 vCPUs (AMD EPYC).", "Our DFT code, r²SCAN single point with band energies (8 atoms, 245 k-points, bands at 4 k-points): 7 s on 4 vCPUs (AMD EPYC).", "Our DFT code, r²SCAN DFPT Γ-point phonons, permittivity and Born charges with their ground state (8 atoms, 5×5×5 k-mesh, further k-points of its own for the field's response): 16 s on 4 vCPUs (Intel Xeon 6975P-C).", "pydefect, finite-size charge corrections, 10 runs: 2 to 3 s each on 4 vCPUs (AMD EPYC), summing to 24 s.", "Its runs, timed or not, include those on the perfect crystal, and the semilocal search for the defect's structures."]}}